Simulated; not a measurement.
{"formula": "Y2Zr2O5Se2", "space_group": "I4/mmm", "property": "refractive index and optical absorption", "method": {"name": "r²SCAN by independent particles, moved to HSE06's gap, without excitons, local fields, phonons or spin–orbit coupling", "program": "dft", "known_error": "In our tests on 54 crystals with direct gaps over 1.2 eV, it missed the refractive index measured below the gap by 3% on average, while Abbe numbers were about a quarter too high, and absorption near the edge was often only half the measured."}, "notes": ["The onsets share the error of HSE06's gap. In our tests on 150 semiconductors to which it gave 1 to 4 eV, HSE06 missed the measured gap by 0.3 eV on average, and was up to about 1 eV too narrow in ionic ones.", "The remaining notes are on the crystal's structure and ground state.", "The gap in r²SCAN is typically 20 to 30% too narrow, by our tests."], "caution": "Some of these results are doubtful; see the notes after them.", "structure": {"cell": {"a": 3.957, "c": 24.482}, "sites": [["Y", "4e", 0, 0, 0.3334], ["Zr", "4e", 0, 0, 0.08], ["O", "2a", 0, 0, 0], ["O", "8g", 0, 0.5, 0.1044], ["Se", "4e", 0, 0, 0.2069]], "relaxed_in": "r²SCAN", "starting_structure": "a calculated one from the Alexandria database"}, "values": {"refractive_index_at_long_wavelengths": 2.29, "electronic_permittivity": 5.24, "refractive_index_at_589_nm": 2.39, "refractive_index_at_589_nm_by_polarisation": {"across c": 2.39, "along c": 2.38}, "birefringence_at_long_wavelengths": 0.003, "birefringence_at_589_nm": 0.004, "abbe_number": null, "onset_of_direct_absorption_at_1_per_μm_eV": 3.3, "onset_above_band_gap_eV": 0.62, "onset_of_direct_absorption_at_10_per_μm_eV": 4.31, "direct_absorption_at_589_nm_per_μm": 0, "efficiency_of_an_ideal_solar_cell_0.5_μm_thick_by_direct_absorption_percent": 5.2}, "ground_state": {"method": "r²SCAN", "program": "dft", "energy_above_hull_meV_per_atom": 43, "magnetic_order": "none"}, "notes_on_the_results": {"notes": ["Every transition is moved up by 0.60 eV, which makes the least direct gap 2.69 eV, as in HSE06. That is also its band gap.", "The transition across r²SCAN's least direct gap, at Γ, is weak: its Kane energy 2|p|²/m is 0.43 eV, as a mean over polarisations (0.64 across c and 0.00 along c). That is summed over the 2 transitions within about 0.03 eV of the lowest. The first transition at that point whose mean Kane energy is 1 eV or more lies 1.04 eV higher.", "Direct absorption that is under 1 per μm, but can still matter in a thick piece, begins at the least direct gap of 2.69 eV.", "Some polarisation reaches 1 per μm at 2.73 eV, but from 3.06 to 3.27 eV none does, and only at 3.87 eV do they all. By axis, it is first reached at 2.73 eV across c and 3.87 eV along c. In between, the strongest absorption falls back to 0.89 per μm, at 3.24 eV.", "Up to 10 eV, the mean ε₂, smoothed, has peaks of 9.6 at 5.7 eV and 5.0 at 9.4 eV.", "The mean index rises by 0.0842 from 656 to 486 nm, for an Abbe number of 16.5, which doesn't count, since the crystal absorbs at or near those wavelengths.", "Sunlight (AM1.5G) offers 4.1 mA/cm² above the band gap of 2.69 eV, of which a film 500 nm thick on a mirror, with no reflection at its front, absorbs 2.4. With only the radiative loss of a perfect absorber with that gap, a film's efficiency would be 5.2%.", "Spin–orbit coupling, which is left out, narrows the least direct gap by 0.16 eV, and may move the onsets by as much.", "A weaker band lies below the main absorption, and the onset at 1 per μm may be either's."]}, "run_times": {"this_property": ["HSE06 single point with band energies (11 atoms, 49 k-points, bands at 1 k-point): 22 s on 16 vCPUs (AMD EPYC).", "r²SCAN single point with independent-particle optics, 2 runs (11 atoms, 100 k-points): 13 s (1 k-point for the optics, 38 empty bands) and 2.2 min (59 empty bands) on 4 vCPUs (AMD EPYC).", "Together these used 16 vCPU-minutes."]}}